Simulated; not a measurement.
{"formula": "Y4C7", "space_group": "P2_1/c", "property": "effective masses", "method": {"name": "r²SCAN without spin–orbit coupling or phonons, as the bare bands' conductivity masses, averaged over each edge's carriers at 300 K", "program": "The DFT code and BoltzTraP2 26.3.1", "known_error": "In our tests against HSE06 with spin–orbit coupling, r²SCAN's mean masses were 8% off for the electrons of 12 semiconductors and 13% off for the holes of nine, which were mostly too light."}, "notes": ["A carrier's mass is the harmonic mean over directions.", "The distance to the next band is the least at one k-point, among the states within 0.1 eV of the edge.", "Coordinates of k are in the reciprocal axes of the conventional cell.", "The remaining notes are on the crystal's structure and ground state.", "In an intermetallic compound, boride, carbide or silicide of a transition metal, the gap in r²SCAN can be too wide as well as too narrow."], "values": {"electron_mass_mₑ": 0.93, "electron_masses_by_direction_mₑ": {"along a": 0.51, "along b": 1.5, "normal to the ab plane": 1.6}, "electron_density_of_states_mass_mₑ": 1.9, "effective_density_of_conduction_states_at_300_K_per_cm3": 6.4e+19, "conduction_bottom_at": "near k = (0.04, 0.02, 0.25)", "distance_to_the_next_conduction_band_eV": 0.0, "hole_mass_mₑ": 0.75, "hole_masses_by_direction_mₑ": {"at 4° from c": 0.54, "along b": 0.79, "at 4° from the normal to the bc plane": 1.1}, "hole_density_of_states_mass_mₑ": 0.76, "effective_density_of_valence_states_at_300_K_per_cm3": 1.6e+19, "valence_top_at": "Γ", "distance_to_the_next_valence_band_eV": 0.05}, "structure": {"cell": {"a": 3.708, "b": 12.607, "c": 13.778, "beta": 98.74}, "sites": [["Y", "4e", 0.1247, 0.0392, 0.3817], ["Y", "4e", 0.1326, 0.1959, 0.7896], ["Y", "4e", 0.2642, 0.7373, 0.4924], ["Y", "4e", 0.3008, 0.015, 0.1077], ["C", "4e", 0.1674, 0.6405, 0.3243], ["C", "4e", 0.2084, 0.1169, 0.95], ["C", "4e", 0.2456, 0.1101, 0.5484], ["C", "4e", 0.3033, 0.6515, 0.243], ["C", "4e", 0.3749, 0.671, 0.1521], ["C", "4e", 0.4099, 0.5837, 0.7714], ["C", "4e", 0.4147, 0.1043, 0.6396]], "relaxed_in": "r²SCAN", "starting_structure": "a calculated one from the Materials Project"}, "ground_state": {"method": "r²SCAN", "program": "dft", "energy_above_hull_meV_per_atom": 0, "magnetic_order": "none"}, "run_times": {"this_property": ["r²SCAN single point with band energies, 7 runs (44 atoms, 40 k-points): from 12 s (bands at 1 k-point) to 73 s (bands at 212 k-points) on 16 vCPUs (AMD EPYC), summing to 5.9 min.", "BoltzTraP2, band interpolation and Boltzmann transport (44 atoms, 10 bands, 721 irreducible k-points): 17 s on 4 vCPUs (AMD EPYC).", "Together these used 96 vCPU-minutes."]}}